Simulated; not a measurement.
{"formula": "Pt3Si", "space_group": "I4/mcm", "property": "relaxed structure and formation energy", "method": {"name": "r²SCAN", "program": "our DFT code", "known_error": "On alloys and other crystals with few anions or none in our tests, it missed measured formation enthalpies by 0.05 eV per atom and volumes by 1.5% on average. Its competing phases and elements may have used any of our builds. Put on one zero, their energies agreed within 0.13 meV per atom in nine of ten, but about one magnetic run in fifty ended in another state."}, "notes": ["A learned potential took the relaxation's first steps, and DFT finished it. No distortion of lower symmetry was looked for, except any that an order of spins or orbitals brings, so the crystal may be unstable against one.", "The values with spin–orbit coupling rest on a further run, with no atom moved. All the others leave it out. In our tests on six compounds, our DFT code and VASP differed by 0.01 eV per atom on average in the coupling's effect on the formation energy.", "The hull is built from a list of measured and predicted phases of these elements, in the same method. Most of those were relaxed by a learned potential and then loosely by DFT, which in a few left the potential's cell as it was.", "In our tests the cohesive energies of 22 transition metals missed by 0.4 eV per atom on average, and a compound carries its elements' errors in proportion.", "The states at the Fermi level are averaged over about 0.1 eV.", "A label such as Pt1 counts that element's sites, in the structure's order.", "The formation energy is relative to fcc Pt and diamond Si."], "structure": {"cell": {"a": 5.491, "c": 7.816}, "sites": [["Pt", "4a", 0, 0, 0.25], ["Pt", "8h", 0.1811, 0.6811, 0], ["Si", "4b", 0, 0.5, 0.25]], "relaxed_in": "r²SCAN", "before_relaxation": {"source": "a guess, made by putting other elements into another crystal's structure, and relaxing or resizing it with learned potentials", "space_group": "I4/mcm", "cell": {"a": 5.472, "c": 7.894}, "sites": [["Pt", "4a", 0, 0, 0.25], ["Pt", "8h", 0.1802, 0.6802, 0], ["Si", "4b", 0, 0.5, 0.25]]}}, "values": {"formation_energy_eV_per_atom": -0.494, "energy_above_hull_meV_per_atom": 109, "cohesive_energy_eV_per_atom": 5.92, "band_gap_eV": 0.0, "states_at_fermi_level_per_eV_per_atom": 0.19, "unenhanced_sommerfeld_coefficient_mJ_per_K2_per_mol_of_atoms": 0.46, "density_g_per_cm3": 17.28, "volume_Å3_per_atom": 14.73, "magnetic_order": "none", "formation_energy_with_spin_orbit_eV_per_atom": -0.463, "band_gap_with_spin_orbit_eV": 0.0, "states_at_fermi_level_with_spin_orbit_per_eV_per_atom": 0.17, "dimensions_of_bonding": 3, "is_polar": false, "nearest_neighbours_Å": {"Pt–Si": 2.41}, "neighbours": {"Pt1": "4 Si at 2.75 Å and 8 Pt at 2.81 Å [distorted cuboctahedron]", "Pt2": "2 Si at 2.41 Å (109° apart) and 9 Pt (5 at 2.81 and 4 at 2.85 Å)", "Si": "8 Pt (4 at 2.41 and 4 at 2.75 Å)"}, "shortest_distances_of_other_pairs_Å": {"Si–Si": 3.88}, "lowest_mixture_of_other_formulas": [{"formula": "Pt5Si2", "space_group": "I4/m", "share_of_atoms": 0.875, "formation_energy_eV_per_atom": -0.69, "structure_is_from": "our own calculations"}, {"formula": "Pt", "share_of_atoms": 0.125}], "energy_above_that_mixture_meV_per_atom": 109}, "measured": ["Measured on Pt3Si (phase not stated): density 17.549 g/cm³ (X-ray).", "Measured on Pt3Si (phase not stated): formation enthalpy -210.9 kJ/mol.", "Measured on Pt3Si (phase not stated): formation enthalpy -211 kJ/mol (298 K)."], "notes_on_the_results": {"notes": ["Another structure of this formula, one from the Materials Project in space group Pnma, lies 37 meV per atom below the crystal. That structure has a formation energy of −0.532 eV per atom and 14.8 Å³ per atom, and is listed with 16 atoms in its primitive cell. On its own mesh of k-points, that structure's gap is zero in r²SCAN. The Materials Project or the COD lists a sample in that space group.", "The relaxed crystal is itself among the listed phases, one built by analogy with a form of Pt₃Ge.", "No lower state came from starting with parallel spins.", "It has no gap, as the valence and conduction bands overlap, by at least 0.59 eV.", "With spin–orbit coupling it has no gap, as the valence and conduction bands overlap by at least 0.40 eV. Without it there is none, as they overlap by at least 0.59 eV. The two overlaps come from different k-points, so a change in them needn't all be the coupling's."]}, "run_times": {"relaxation_and_ground_state": ["The learned potential PET-MAD, first guess at the structure, which DFT may not use (8 atoms): 15 s on 4 vCPUs (AMD EPYC).", "Our DFT code, r²SCAN single point, 5 runs (8 atoms): from 4 s (7×7×7 k-mesh, light settings) to 9 s (7×7×7 k-mesh, spin-polarised, light settings) on 4 vCPUs (AMD EPYC), summing to 35 s.", "Our DFT code, r²SCAN relaxation (8 atoms, 7×7×7 k-mesh, 5 steps): 13 s on 4 vCPUs (AMD EPYC).", "Our DFT code, r²SCAN single point with band energies, 3 runs (8 atoms, 7×7×7 k-mesh): from 9 s (bands at 10 k-points) to 20 s (bands at 163 k-points) on 4 vCPUs (AMD EPYC), summing to 39 s.", "Our DFT code, r²SCAN single point with band energies (8 atoms, 7×7×7 k-mesh, bands at 571 k-points): 11 s on 16 vCPUs (AMD EPYC).", "Our DFT code, r²SCAN single point with density of states (8 atoms, 6×6×6 k-mesh, 12×12×12 k-mesh for the density of states): 14 s on 4 vCPUs (AMD EPYC).", "Our DFT code, r²SCAN+SOC single point with density of states (8 atoms, 6×6×6 k-mesh, 12×12×12 k-mesh for the density of states): 16 s on 16 vCPUs (AMD EPYC).", "Our DFT code, r²SCAN+SOC single point with band energies (8 atoms, 6×6×6 k-mesh, bands at 11 k-points): 8 s on 16 vCPUs (AMD EPYC).", "Together these used 17 vCPU-minutes."]}}